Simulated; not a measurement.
{"material": "amorphous Ga₀.₆Ti₀.₄O₁.₇ on GaN", "family": "amorphous insulators on GaN and silicon carbide", "design": {"channel": "GaN", "host": "Ga", "guest": "Ti", "share": 0.4, "nitrogen": 0}, "what": "one periodic stack of amorphous Ga₀.₆Ti₀.₄O₁.₇ and GaN(0001), with two interfaces", "formula": "Ga146Ti17H18N120O82", "method": "Quenched from the melt with the learned potential PET-MAD, and partly relaxed in r²SCAN with the channel's inner planes held. The barriers use this stack's line-up, HSE06 edges for the channel, and dielectric-dependent PBE0 edges for the vibrating glass. The channel is two mirrored halves, whose backs are capped with hydrogen and face each other across a gap.", "check_against_measurements": {"summary": "Barriers for holes were compared with 18 photoemission values from three groups, mostly of simple oxides on GaN. A change of insulator within one group's values was 0.63 eV off, against 1.03 eV for predicting no change, but among the metal oxides alone it was hardly better than predicting no change. Barriers for electrons failed the same check (1.6 eV off, no better than no change), and oxynitrides, the interface's own dipole and the other properties are unchecked.", "properties": {"barrier for holes": {"bar": "missed, with an error in a change of 0.63 eV, where 0.5 was allowed and predicting no change gives 1.03", "least_change_taken_as_resolved": "0.65 eV"}}, "failed": {"barrier for electrons": "an error in a change of 1.63 eV, against a bar of 0.50 and 1.60 for predicting no change"}}, "known_limit": "Against 12 measured cases on GaN and SiC, ten of this method's conduction edges were within about 0.8 eV, as often high as low. MgO's was about 3 eV too low, and that of an oxide of Al and Ti 1.5 eV too high. So a change in the barrier for electrons between insulators was no better than predicting none.", "caveats": ["By our own rule, a cell is partly crystallised if its cations' strongest Bragg peak is over half a perfect crystal's. Glassy ones have 0.15 to 0.4 of it, and some lie between.", "The hybrid's gaps of these glasses can miss those of real films by about 2 eV either way. Silica's is 9.9 eV against a measured 8.9 (Afanas'ev and Stesmans, 2000), and MgO's barriers on GaN are 2.3 eV for holes and 0.1 for electrons, against a measured 1.2 and 2.8 (Supardan and colleagues, 2019)."], "against_photoemission": "This very pair wasn't compared. In the check's Ga₂O₃ on GaN, the insulator's conduction edge over the channel's valence edge is 0.38 eV below one group's measured value, and the barrier for holes is within 0.1 eV of one group's measured value. This design may miss by another amount.", "quench_ps": 13.8, "partly_crystallised": false, "strongest_bragg_peak_of_the_cations": 0.188, "barriers_ev": {"electrons": 1.206, "holes": 1.206}, "r2scan_gap_at_one_k_point_ev": 2.336, "largest_force_left_ev_angstrom": 0.037, "structure_from_learned_potential": {"lattice_angstrom": [[9.567, 5.524, 0.0], [-9.567, 5.524, 0.0], [0.0, 0.0, 46.29]], "sites_fractional": [["Ga", 0.9974, 0.4948, 0.6044], ["Ga", 0.1584, 0.8311, 0.6048], ["Ga", 0.9908, 0.9922, 0.6072], ["Ga", 0.1661, 0.3293, 0.6091], ["Ga", 0.3305, 0.6653, 0.6054], ["Ga", 0.335, 0.1668, 0.6069], ["Ga", 0.4973, 0.5001, 0.6064], ["Ga", 0.6585, 0.8268, 0.6065], ["Ga", 0.4976, 0.9993, 0.6063], ["Ga", 0.6676, 0.33, 0.6051], ["Ga", 0.8296, 0.6599, 0.6061], ["Ga", 0.8281, 0.1605, 0.6051], ["N", 0.1639, 0.6647, 0.5921], ["N", 0.3289, 0.9976, 0.5927], ["N", 0.1625, 0.1602, 0.5942], ["N", 0.3289, 0.4969, 0.5926], ["N", 0.4958, 0.832, 0.5923], ["N", 0.5012, 0.3351, 0.5924], ["N", 0.6641, 0.6642, 0.5926], ["N", 0.8266, 0.9936, 0.5924], ["N", 0.6642, 0.1624, 0.5911], ["N", 0.8327, 0.4966, 0.5913], ["N", 0.9922, 0.8299, 0.5916], ["N", 0.9995, 0.327, 0.5928], ["Ga", 0.1666, 0.6666, 0.5499], ["Ga", 0.333, 0.0001, 0.5503], ["Ga", 0.166, 0.1658, 0.5511], ["Ga", 0.3324, 0.4991, 0.5504], ["Ga", 0.4998, 0.8336, 0.5501], ["Ga", 0.5003, 0.3339, 0.5502], ["Ga", 0.6664, 0.6664, 0.5503], ["Ga", 0.8326, 0.9989, 0.5502], ["Ga", 0.6665, 0.1661, 0.5496], ["Ga", 0.8332, 0.4998, 0.5496], ["Ga", 0.9987, 0.8332, 0.5499], ["Ga", 0.0007, 0.3322, 0.5503], ["N", 0.0, 0.5, 0.5362], ["N", 0.1667, 0.8333, 0.5362], ["N", 0.0, 0.0, 0.5362], ["N", 0.1667, 0.3333, 0.5362], ["N", 0.3333, 0.6667, 0.5362], ["N", 0.3333, 0.1667, 0.5362], ["N", 0.5, 0.5, 0.5362], ["N", 0.6667, 0.8333, 0.5362], ["N", 0.5, 0.0, 0.5362], ["N", 0.6667, 0.3333, 0.5362], ["N", 0.8333, 0.6667, 0.5362], ["N", 0.8333, 0.1667, 0.5362], ["Ga", 0.0, 0.5, 0.4939], ["Ga", 0.1667, 0.8333, 0.4939], ["Ga", 0.0, 0.0, 0.4939], ["Ga", 0.1667, 0.3333, 0.4939], ["Ga", 0.3333, 0.6667, 0.4939], ["Ga", 0.3333, 0.1667, 0.4939], ["Ga", 0.5, 0.5, 0.4939], ["Ga", 0.6667, 0.8333, 0.4939], ["Ga", 0.5, 0.0, 0.4939], ["Ga", 0.6667, 0.3333, 0.4939], ["Ga", 0.8333, 0.6667, 0.4939], ["Ga", 0.8333, 0.1667, 0.4939], ["N", 0.1667, 0.6667, 0.4801], ["N", 0.3333, 1.0, 0.4801], ["N", 0.1667, 0.1667, 0.4801], ["N", 0.3333, 0.5, 0.4801], ["N", 0.5, 0.8333, 0.4801], ["N", 0.5, 0.3333, 0.4801], ["N", 0.6667, 0.6667, 0.4801], ["N", 0.8333, 1.0, 0.4801], ["N", 0.6667, 0.1667, 0.4801], ["N", 0.8333, 0.5, 0.4801], ["N", 0.0, 0.8333, 0.4801], ["N", 1.0, 0.3333, 0.4801], ["Ga", 0.1667, 0.6667, 0.4378], ["Ga", 0.3333, 1.0, 0.4378], ["Ga", 0.1667, 0.1667, 0.4378], ["Ga", 0.3333, 0.5, 0.4378], ["Ga", 0.5, 0.8333, 0.4378], ["Ga", 0.5, 0.3333, 0.4378], ["Ga", 0.6667, 0.6667, 0.4378], ["Ga", 0.8333, 1.0, 0.4378], ["Ga", 0.6667, 0.1667, 0.4378], ["Ga", 0.8333, 0.5, 0.4378], ["Ga", 0.0, 0.8333, 0.4378], ["Ga", 1.0, 0.3333, 0.4378], ["N", 0.0, 0.5, 0.424], ["N", 0.1667, 0.8333, 0.424], ["N", 0.0, 0.0, 0.424], ["N", 0.1667, 0.3333, 0.424], ["N", 0.3333, 0.6667, 0.424], ["N", 0.3333, 0.1667, 0.424], ["N", 0.5, 0.5, 0.424], ["N", 0.6667, 0.8333, 0.424], ["N", 0.5, 0.0, 0.424], ["N", 0.6667, 0.3333, 0.424], ["N", 0.8333, 0.6667, 0.424], ["N", 0.8333, 0.1667, 0.424], ["Ga", 0.0, 0.5, 0.3817], ["Ga", 0.1667, 0.8333, 0.3817], ["Ga", 0.0, 0.0, 0.3817], ["Ga", 0.1667, 0.3333, 0.3817], ["Ga", 0.3333, 0.6667, 0.3817], ["Ga", 0.3333, 0.1667, 0.3817], ["Ga", 0.5, 0.5, 0.3817], ["Ga", 0.6667, 0.8333, 0.3817], ["Ga", 0.5, 0.0, 0.3817], ["Ga", 0.6667, 0.3333, 0.3817], ["Ga", 0.8333, 0.6667, 0.3817], ["Ga", 0.8333, 0.1667, 0.3817], ["N", 0.1667, 0.6667, 0.3679], ["N", 0.3333, 1.0, 0.3679], ["N", 0.1667, 0.1667, 0.3679], ["N", 0.3333, 0.5, 0.3679], ["N", 0.5, 0.8333, 0.3679], ["N", 0.5, 0.3333, 0.3679], ["N", 0.6667, 0.6667, 0.3679], ["N", 0.8333, 1.0, 0.3679], ["N", 0.6667, 0.1667, 0.3679], ["N", 0.8333, 0.5, 0.3679], ["N", 0.0, 0.8333, 0.3679], ["N", 1.0, 0.3333, 0.3679], ["H", 0.3333, 1.0, 0.3458], ["H", 0.1667, 0.1667, 0.3458], ["H", 0.3333, 0.5, 0.3458], ["H", 0.5, 0.8333, 0.3458], ["H", 0.6667, 0.6667, 0.3458], ["H", 0.6667, 0.1667, 0.3458], ["H", 0.8333, 0.5, 0.3458], ["H", 0.0, 0.8333, 0.3458], ["H", 1.0, 0.3333, 0.3458], ["Ga", 0.9971, 0.4956, 0.0027], ["Ga", 0.168, 0.8295, 0.0], ["Ga", 0.9977, 0.0022, 0.0007], ["Ga", 0.1712, 0.3343, 0.9989], ["Ga", 0.333, 0.666, 0.0034], ["Ga", 0.3284, 0.1593, 0.998], ["Ga", 0.4999, 0.4981, 0.0002], ["Ga", 0.6662, 0.8293, 0.0025], ["Ga", 0.4975, 0.0017, 0.9968], ["Ga", 0.6656, 0.3349, 0.9995], ["Ga", 0.8361, 0.6666, 0.9983], ["Ga", 0.83, 0.1623, 0.9987], ["N", 0.165, 0.6639, 0.0156], ["N", 0.3328, 0.9975, 0.0134], ["N", 0.1673, 0.1664, 0.0136], ["N", 0.3349, 0.4989, 0.0146], ["N", 0.5004, 0.837, 0.0131], ["N", 0.4941, 0.3274, 0.0128], ["N", 0.668, 0.6623, 0.0143], ["N", 0.8311, 0.9992, 0.015], ["N", 0.6649, 0.1669, 0.0124], ["N", 0.8317, 0.4996, 0.0143], ["N", 0.0014, 0.8344, 0.0124], ["N", 0.9999, 0.327, 0.0129], ["Ga", 0.1663, 0.6668, 0.057], ["Ga", 0.3339, 0.0002, 0.0555], ["Ga", 0.1675, 0.167, 0.0557], ["Ga", 0.3335, 0.499, 0.0565], ["Ga", 0.5005, 0.8352, 0.056], ["Ga", 0.4988, 0.332, 0.0554], ["Ga", 0.6672, 0.6655, 0.0562], ["Ga", 0.8336, 0.0007, 0.0565], ["Ga", 0.6663, 0.1666, 0.0551], ["Ga", 0.8325, 0.5001, 0.0562], ["Ga", 0.0, 0.8333, 0.0554], ["Ga", 0.0001, 0.3315, 0.0556], ["N", 0.0, 0.5, 0.0699], ["N", 0.1667, 0.8333, 0.0699], ["N", 0.0, 0.0, 0.0699], ["N", 0.1667, 0.3333, 0.0699], ["N", 0.3333, 0.6667, 0.0699], ["N", 0.3333, 0.1667, 0.0699], ["N", 0.5, 0.5, 0.0699], ["N", 0.6667, 0.8333, 0.0699], ["N", 0.5, 0.0, 0.0699], ["N", 0.6667, 0.3333, 0.0699], ["N", 0.8333, 0.6667, 0.0699], ["N", 0.8333, 0.1667, 0.0699], ["Ga", 0.0, 0.5, 0.1122], ["Ga", 0.1667, 0.8333, 0.1122], ["Ga", 0.0, 0.0, 0.1122], ["Ga", 0.1667, 0.3333, 0.1122], ["Ga", 0.3333, 0.6667, 0.1122], ["Ga", 0.3333, 0.1667, 0.1122], ["Ga", 0.5, 0.5, 0.1122], ["Ga", 0.6667, 0.8333, 0.1122], ["Ga", 0.5, 0.0, 0.1122], ["Ga", 0.6667, 0.3333, 0.1122], ["Ga", 0.8333, 0.6667, 0.1122], ["Ga", 0.8333, 0.1667, 0.1122], ["N", 0.1667, 0.6667, 0.126], ["N", 0.3333, 1.0, 0.126], ["N", 0.1667, 0.1667, 0.126], ["N", 0.3333, 0.5, 0.126], ["N", 0.5, 0.8333, 0.126], ["N", 0.5, 0.3333, 0.126], ["N", 0.6667, 0.6667, 0.126], ["N", 0.8333, 1.0, 0.126], ["N", 0.6667, 0.1667, 0.126], ["N", 0.8333, 0.5, 0.126], ["N", 0.0, 0.8333, 0.126], ["N", 1.0, 0.3333, 0.126], ["Ga", 0.1667, 0.6667, 0.1683], ["Ga", 0.3333, 1.0, 0.1683], ["Ga", 0.1667, 0.1667, 0.1683], ["Ga", 0.3333, 0.5, 0.1683], ["Ga", 0.5, 0.8333, 0.1683], ["Ga", 0.5, 0.3333, 0.1683], ["Ga", 0.6667, 0.6667, 0.1683], ["Ga", 0.8333, 1.0, 0.1683], ["Ga", 0.6667, 0.1667, 0.1683], ["Ga", 0.8333, 0.5, 0.1683], ["Ga", 0.0, 0.8333, 0.1683], ["Ga", 1.0, 0.3333, 0.1683], ["N", 0.0, 0.5, 0.1821], ["N", 0.1667, 0.8333, 0.1821], ["N", 0.0, 0.0, 0.1821], ["N", 0.1667, 0.3333, 0.1821], ["N", 0.3333, 0.6667, 0.1821], ["N", 0.3333, 0.1667, 0.1821], ["N", 0.5, 0.5, 0.1821], ["N", 0.6667, 0.8333, 0.1821], ["N", 0.5, 0.0, 0.1821], ["N", 0.6667, 0.3333, 0.1821], ["N", 0.8333, 0.6667, 0.1821], ["N", 0.8333, 0.1667, 0.1821], ["Ga", 0.0, 0.5, 0.2244], ["Ga", 0.1667, 0.8333, 0.2244], ["Ga", 0.0, 0.0, 0.2244], ["Ga", 0.1667, 0.3333, 0.2244], ["Ga", 0.3333, 0.6667, 0.2244], ["Ga", 0.3333, 0.1667, 0.2244], ["Ga", 0.5, 0.5, 0.2244], ["Ga", 0.6667, 0.8333, 0.2244], ["Ga", 0.5, 0.0, 0.2244], ["Ga", 0.6667, 0.3333, 0.2244], ["Ga", 0.8333, 0.6667, 0.2244], ["Ga", 0.8333, 0.1667, 0.2244], ["N", 0.1667, 0.6667, 0.2383], ["N", 0.3333, 1.0, 0.2383], ["N", 0.1667, 0.1667, 0.2383], ["N", 0.3333, 0.5, 0.2383], ["N", 0.5, 0.8333, 0.2383], ["N", 0.5, 0.3333, 0.2383], ["N", 0.6667, 0.6667, 0.2383], ["N", 0.8333, 1.0, 0.2383], ["N", 0.6667, 0.1667, 0.2383], ["N", 0.8333, 0.5, 0.2383], ["N", 0.0, 0.8333, 0.2383], ["N", 1.0, 0.3333, 0.2383], ["H", 0.3333, 1.0, 0.2603], ["H", 0.1667, 0.1667, 0.2603], ["H", 0.3333, 0.5, 0.2603], ["H", 0.5, 0.8333, 0.2603], ["H", 0.6667, 0.6667, 0.2603], ["H", 0.6667, 0.1667, 0.2603], ["H", 0.8333, 0.5, 0.2603], ["H", 0.0, 0.8333, 0.2603], ["H", 1.0, 0.3333, 0.2603], ["O", 0.6645, 0.9687, 0.9166], ["O", 0.0122, 0.4831, 0.6448], ["O", 0.3323, 0.8178, 0.9089], ["O", 0.3975, 0.552, 0.8097], ["O", 0.4881, 0.501, 0.7533], ["Ga", 0.6467, 0.3835, 0.8161], ["O", 0.5142, 0.2729, 0.7901], ["O", 0.1092, 0.9119, 0.9194], ["O", 0.9365, 0.9453, 0.6466], ["Ti", 0.0146, 0.9884, 0.8884], ["Ti", 0.8026, 0.959, 0.9411], ["Ga", 0.7303, 0.7836, 0.7172], ["O", 0.2357, 0.915, 0.7422], ["O", 0.1168, 0.158, 0.9049], ["Ga", 0.4659, 0.6551, 0.6667], ["O", 0.4893, 0.5185, 0.6465], ["Ti", 0.6507, 0.4922, 0.9399], ["Ga", 0.7243, 0.5264, 0.6766], ["Ga", 0.1519, 0.6589, 0.6587], ["O", 0.1978, 0.3206, 0.648], ["O", 0.5121, 0.5559, 0.8635], ["Ti", 0.3506, 0.5342, 0.9384], ["O", 0.8349, 0.6555, 0.9584], ["O", 0.2819, 0.1123, 0.9584], ["O", 0.0789, 0.0596, 0.7483], ["O", 0.3849, 0.0905, 0.9026], ["O", 0.9899, 0.8897, 0.8013], ["Ga", 0.1466, 0.3342, 0.6861], ["O", 0.2705, 0.9851, 0.8026], ["Ti", 0.8522, 0.3236, 0.6661], ["O", 0.9755, 0.6436, 0.7757], ["O", 0.775, 0.9683, 0.7026], ["O", 0.8312, 0.1483, 0.6456], ["O", 0.8145, 0.7078, 0.6949], ["O", 0.7927, 0.648, 0.8493], ["Ga", 0.401, 0.5821, 0.73], ["O", 0.0506, 0.6465, 0.9108], ["Ti", 0.824, 0.3674, 0.7267], ["O", 0.8305, 0.6414, 0.6455], ["O", 0.5095, 0.5114, 0.9596], ["Ti", 0.6542, 0.5363, 0.8734], ["O", 0.3073, 0.7008, 0.7315], ["Ga", 0.9406, 0.7366, 0.9238], ["O", 0.2392, 0.2344, 0.6982], ["Ti", 0.1453, 0.6289, 0.9438], ["Ga", 0.1961, 0.6568, 0.8876], ["Ga", 0.5198, 0.3573, 0.7531], ["O", 0.2533, 0.7429, 0.7822], ["O", 0.5181, 0.7383, 0.7621], ["O", 0.6997, 0.3193, 0.6439], ["O", 0.3877, 0.1793, 0.7434], ["O", 0.6818, 0.5481, 0.7962], ["Ti", 0.2032, 0.0687, 0.7188], ["O", 0.3862, 0.2037, 0.6455], ["O", 0.3676, 0.0459, 0.6932], ["O", 0.8666, 0.8779, 0.9139], ["Ti", 0.7345, 0.1415, 0.7919], ["Ti", 0.0146, 0.0584, 0.7835], ["O", 0.796, 0.1267, 0.9592], ["O", 0.1903, 0.8051, 0.961], ["O", 0.5493, 0.6953, 0.7034], ["O", 0.5328, 0.8212, 0.8622], ["Ga", 0.4329, 0.8424, 0.7621], ["O", 0.4804, 0.6582, 0.9156], ["O", 0.8716, 0.9527, 0.8558], ["O", 0.058, 0.6913, 0.8277], ["Ga", 0.4035, 0.0896, 0.7765], ["Ti", 0.2951, 0.9729, 0.9308], ["Ga", 0.5033, 0.8252, 0.902], ["Ga", 0.9675, 0.5219, 0.808], ["O", 0.2172, 0.3413, 0.9593], ["O", 0.2452, 0.6037, 0.8559], ["O", 0.6918, 0.8252, 0.9635], ["O", 0.0882, 0.4586, 0.7999], ["O", 0.4984, 0.9351, 0.7244], ["O", 0.9871, 0.47, 0.7413], ["Ti", 0.5826, 0.6566, 0.7876], ["Ga", 0.702, 0.9226, 0.8429], ["O", 0.2355, 0.4659, 0.7553], ["O", 0.7971, 0.3555, 0.8061], ["O", 0.9724, 0.3059, 0.6923], ["O", 0.0827, 0.9399, 0.6955], ["O", 0.5332, 0.0213, 0.7801], ["O", 0.4844, 0.0247, 0.9567], ["Ga", 0.158, 0.5893, 0.7558], ["O", 0.7574, 0.1953, 0.7464], ["O", 0.6878, 0.1946, 0.6919], ["O", 0.1505, 0.2284, 0.7978], ["O", 0.6622, 0.3602, 0.9601], ["Ga", 0.4181, 0.6344, 0.8476], ["O", 0.9867, 0.0403, 0.9616], ["Ti", 0.5112, 0.1629, 0.6688], ["O", 0.3189, 0.6429, 0.9636], ["Ga", 0.1566, 0.1653, 0.9432], ["O", 0.7715, 0.6022, 0.9073], ["O", 0.3244, 0.6763, 0.6462], ["O", 0.6574, 0.7881, 0.8139], ["Ga", 0.9246, 0.8232, 0.8388], ["O", 0.0078, 0.5004, 0.9634], ["O", 0.1145, 0.7957, 0.6435], ["Ga", 0.5476, 0.2463, 0.8911], ["Ti", 0.2221, 0.4168, 0.793], ["O", 0.8574, 0.0806, 0.7833], ["O", 0.8442, 0.4608, 0.6902], ["O", 0.7057, 0.0776, 0.8272], ["Ga", 0.3799, 0.3449, 0.6682], ["O", 0.0758, 0.9094, 0.8634], ["O", 0.6876, 0.2291, 0.9052], ["O", 0.5511, 0.3745, 0.6857], ["O", 0.6341, 0.8233, 0.6469], ["Ga", 0.7962, 0.9773, 0.662], ["Ga", 0.6799, 0.0597, 0.7174], ["Ga", 0.9713, 0.8111, 0.6673], ["O", 0.7563, 0.7428, 0.7548], ["Ga", 0.805, 0.6119, 0.7643], ["O", 0.6075, 0.3564, 0.8553], ["Ga", 0.6529, 0.1193, 0.9358], ["Ti", 0.3032, 0.8676, 0.7122], ["O", 0.541, 0.3963, 0.9079], ["Ti", 0.1335, 0.8114, 0.797], ["O", 0.5029, 0.033, 0.6452], ["O", 0.7153, 0.44, 0.7435], ["O", 0.3155, 0.4993, 0.693], ["O", 0.157, 0.7247, 0.6939], ["O", 0.2018, 0.5276, 0.9172]]}, "structure_after_r2scan": {"lattice_angstrom": [[9.567, 5.524, 0.0], [-9.567, 5.524, 0.0], [0.0, 0.0, 46.29]], "sites_fractional": [["Ga", 0.9986, 0.4969, 0.6046], ["Ga", 0.1589, 0.8328, 0.6052], ["Ga", 0.9915, 0.9938, 0.6073], ["Ga", 0.1671, 0.3313, 0.6092], ["Ga", 0.3308, 0.6673, 0.6055], ["Ga", 0.3361, 0.1681, 0.6071], ["Ga", 0.4979, 0.5022, 0.6065], ["Ga", 0.6597, 0.8288, 0.6066], ["Ga", 0.4984, 0.0005, 0.6065], ["Ga", 0.6685, 0.3315, 0.6052], ["Ga", 0.8303, 0.6615, 0.6064], ["Ga", 0.8291, 0.1624, 0.6049], ["N", 0.1644, 0.6668, 0.5921], ["N", 0.3298, 0.999, 0.593], ["N", 0.1638, 0.162, 0.5944], ["N", 0.3296, 0.4989, 0.5927], ["N", 0.4967, 0.8335, 0.5923], ["N", 0.502, 0.3369, 0.5926], ["N", 0.6649, 0.6658, 0.5927], ["N", 0.8278, 0.9953, 0.5924], ["N", 0.6645, 0.1637, 0.5912], ["N", 0.8337, 0.4985, 0.5915], ["N", 0.993, 0.8313, 0.5918], ["N", 0.0005, 0.3291, 0.5929], ["Ga", 0.1667, 0.6669, 0.5499], ["Ga", 0.3332, 0.0003, 0.5504], ["Ga", 0.1662, 0.166, 0.5512], ["Ga", 0.3325, 0.4994, 0.5505], ["Ga", 0.4999, 0.8338, 0.5502], ["Ga", 0.5005, 0.3343, 0.5503], ["Ga", 0.6665, 0.6666, 0.5504], ["Ga", 0.8327, 0.999, 0.5502], ["Ga", 0.6664, 0.1662, 0.5496], ["Ga", 0.8334, 0.5001, 0.5497], ["Ga", 0.9987, 0.8333, 0.55], ["Ga", 0.0008, 0.3326, 0.5504], ["N", 0.0, 0.5, 0.5362], ["N", 0.1667, 0.8333, 0.5362], ["N", 0.0, 0.0, 0.5362], ["N", 0.1667, 0.3333, 0.5362], ["N", 0.3333, 0.6667, 0.5362], ["N", 0.3333, 0.1667, 0.5362], ["N", 0.5, 0.5, 0.5362], ["N", 0.6667, 0.8333, 0.5362], ["N", 0.5, 0.0, 0.5362], ["N", 0.6667, 0.3333, 0.5362], ["N", 0.8333, 0.6667, 0.5362], ["N", 0.8333, 0.1667, 0.5362], ["Ga", 0.0, 0.5, 0.4939], ["Ga", 0.1667, 0.8333, 0.4939], ["Ga", 0.0, 0.0, 0.4939], ["Ga", 0.1667, 0.3333, 0.4939], ["Ga", 0.3333, 0.6667, 0.4939], ["Ga", 0.3333, 0.1667, 0.4939], ["Ga", 0.5, 0.5, 0.4939], ["Ga", 0.6667, 0.8333, 0.4939], ["Ga", 0.5, 0.0, 0.4939], ["Ga", 0.6667, 0.3333, 0.4939], ["Ga", 0.8333, 0.6667, 0.4939], ["Ga", 0.8333, 0.1667, 0.4939], ["N", 0.1667, 0.6667, 0.4801], ["N", 0.3333, 1.0, 0.4801], ["N", 0.1667, 0.1667, 0.4801], ["N", 0.3333, 0.5, 0.4801], ["N", 0.5, 0.8333, 0.4801], ["N", 0.5, 0.3333, 0.4801], ["N", 0.6667, 0.6667, 0.4801], ["N", 0.8333, 1.0, 0.4801], ["N", 0.6667, 0.1667, 0.4801], ["N", 0.8333, 0.5, 0.4801], ["N", 0.0, 0.8333, 0.4801], ["N", 1.0, 0.3333, 0.4801], ["Ga", 0.1667, 0.6667, 0.4378], ["Ga", 0.3333, 1.0, 0.4378], ["Ga", 0.1667, 0.1667, 0.4378], ["Ga", 0.3333, 0.5, 0.4378], ["Ga", 0.5, 0.8333, 0.4378], ["Ga", 0.5, 0.3333, 0.4378], ["Ga", 0.6667, 0.6667, 0.4378], ["Ga", 0.8333, 1.0, 0.4378], ["Ga", 0.6667, 0.1667, 0.4378], ["Ga", 0.8333, 0.5, 0.4378], ["Ga", 0.0, 0.8333, 0.4378], ["Ga", 1.0, 0.3333, 0.4378], ["N", 0.0, 0.5, 0.424], ["N", 0.1667, 0.8333, 0.424], ["N", 0.0, 0.0, 0.424], ["N", 0.1667, 0.3333, 0.424], ["N", 0.3333, 0.6667, 0.424], ["N", 0.3333, 0.1667, 0.424], ["N", 0.5, 0.5, 0.424], ["N", 0.6667, 0.8333, 0.424], ["N", 0.5, 0.0, 0.424], ["N", 0.6667, 0.3333, 0.424], ["N", 0.8333, 0.6667, 0.424], ["N", 0.8333, 0.1667, 0.424], ["Ga", 0.0, 0.5, 0.3817], ["Ga", 0.1667, 0.8333, 0.3817], ["Ga", 0.0, 0.0, 0.3817], ["Ga", 0.1667, 0.3333, 0.3817], ["Ga", 0.3333, 0.6667, 0.3817], ["Ga", 0.3333, 0.1667, 0.3817], ["Ga", 0.5, 0.5, 0.3817], ["Ga", 0.6667, 0.8333, 0.3817], ["Ga", 0.5, 0.0, 0.3817], ["Ga", 0.6667, 0.3333, 0.3817], ["Ga", 0.8333, 0.6667, 0.3817], ["Ga", 0.8333, 0.1667, 0.3817], ["N", 0.1667, 0.6667, 0.3679], ["N", 0.3333, 1.0, 0.3679], ["N", 0.1667, 0.1667, 0.3679], ["N", 0.3333, 0.5, 0.3679], ["N", 0.5, 0.8333, 0.3679], ["N", 0.5, 0.3333, 0.3679], ["N", 0.6667, 0.6667, 0.3679], ["N", 0.8333, 1.0, 0.3679], ["N", 0.6667, 0.1667, 0.3679], ["N", 0.8333, 0.5, 0.3679], ["N", 0.0, 0.8333, 0.3679], ["N", 1.0, 0.3333, 0.3679], ["H", 0.3333, 1.0, 0.3458], ["H", 0.1667, 0.1667, 0.3458], ["H", 0.3333, 0.5, 0.3458], ["H", 0.5, 0.8333, 0.3458], ["H", 0.6667, 0.6667, 0.3458], ["H", 0.6667, 0.1667, 0.3458], ["H", 0.8333, 0.5, 0.3458], ["H", 0.0, 0.8333, 0.3458], ["H", 1.0, 0.3333, 0.3458], ["Ga", 0.0002, 0.4988, 0.0024], ["Ga", 0.1716, 0.833, 0.9999], ["Ga", 0.0013, 0.0067, 0.0006], ["Ga", 0.175, 0.3377, 0.9986], ["Ga", 0.3359, 0.6689, 0.0032], ["Ga", 0.3317, 0.1627, 0.9983], ["Ga", 0.5029, 0.5017, 0.9999], ["Ga", 0.6702, 0.8331, 0.002], ["Ga", 0.5012, 0.0059, 0.9967], ["Ga", 0.6686, 0.339, 0.9993], ["Ga", 0.8395, 0.6705, 0.9985], ["Ga", 0.8334, 0.1661, 0.9989], ["N", 0.1679, 0.6669, 0.0155], ["N", 0.3362, 0.0007, 0.0134], ["N", 0.1708, 0.1702, 0.0137], ["N", 0.338, 0.5022, 0.0145], ["N", 0.5039, 0.8401, 0.0128], ["N", 0.4974, 0.3313, 0.0128], ["N", 0.6711, 0.6659, 0.0141], ["N", 0.8343, 0.0025, 0.015], ["N", 0.6679, 0.1708, 0.0125], ["N", 0.835, 0.503, 0.0142], ["N", 0.005, 0.8384, 0.0123], ["N", 0.0035, 0.3308, 0.0128], ["Ga", 0.1666, 0.667, 0.0569], ["Ga", 0.3342, 0.0005, 0.0555], ["Ga", 0.1678, 0.1675, 0.0557], ["Ga", 0.3338, 0.4993, 0.0563], ["Ga", 0.501, 0.8357, 0.0557], ["Ga", 0.4991, 0.3325, 0.0553], ["Ga", 0.6674, 0.666, 0.056], ["Ga", 0.8339, 0.001, 0.0564], ["Ga", 0.6666, 0.1671, 0.0551], ["Ga", 0.8329, 0.5005, 0.0561], ["Ga", 0.0005, 0.8338, 0.0553], ["Ga", 0.0006, 0.332, 0.0555], ["N", 0.0, 0.5, 0.0699], ["N", 0.1667, 0.8333, 0.0699], ["N", 0.0, 0.0, 0.0699], ["N", 0.1667, 0.3333, 0.0699], ["N", 0.3333, 0.6667, 0.0699], ["N", 0.3333, 0.1667, 0.0699], ["N", 0.5, 0.5, 0.0699], ["N", 0.6667, 0.8333, 0.0699], ["N", 0.5, 0.0, 0.0699], ["N", 0.6667, 0.3333, 0.0699], ["N", 0.8333, 0.6667, 0.0699], ["N", 0.8333, 0.1667, 0.0699], ["Ga", 0.0, 0.5, 0.1122], ["Ga", 0.1667, 0.8333, 0.1122], ["Ga", 0.0, 0.0, 0.1122], ["Ga", 0.1667, 0.3333, 0.1122], ["Ga", 0.3333, 0.6667, 0.1122], ["Ga", 0.3333, 0.1667, 0.1122], ["Ga", 0.5, 0.5, 0.1122], ["Ga", 0.6667, 0.8333, 0.1122], ["Ga", 0.5, 0.0, 0.1122], ["Ga", 0.6667, 0.3333, 0.1122], ["Ga", 0.8333, 0.6667, 0.1122], ["Ga", 0.8333, 0.1667, 0.1122], ["N", 0.1667, 0.6667, 0.126], ["N", 0.3333, 1.0, 0.126], ["N", 0.1667, 0.1667, 0.126], ["N", 0.3333, 0.5, 0.126], ["N", 0.5, 0.8333, 0.126], ["N", 0.5, 0.3333, 0.126], ["N", 0.6667, 0.6667, 0.126], ["N", 0.8333, 1.0, 0.126], ["N", 0.6667, 0.1667, 0.126], ["N", 0.8333, 0.5, 0.126], ["N", 0.0, 0.8333, 0.126], ["N", 1.0, 0.3333, 0.126], ["Ga", 0.1667, 0.6667, 0.1683], ["Ga", 0.3333, 1.0, 0.1683], ["Ga", 0.1667, 0.1667, 0.1683], ["Ga", 0.3333, 0.5, 0.1683], ["Ga", 0.5, 0.8333, 0.1683], ["Ga", 0.5, 0.3333, 0.1683], ["Ga", 0.6667, 0.6667, 0.1683], ["Ga", 0.8333, 1.0, 0.1683], ["Ga", 0.6667, 0.1667, 0.1683], ["Ga", 0.8333, 0.5, 0.1683], ["Ga", 0.0, 0.8333, 0.1683], ["Ga", 1.0, 0.3333, 0.1683], ["N", 0.0, 0.5, 0.1821], ["N", 0.1667, 0.8333, 0.1821], ["N", 0.0, 0.0, 0.1821], ["N", 0.1667, 0.3333, 0.1821], ["N", 0.3333, 0.6667, 0.1821], ["N", 0.3333, 0.1667, 0.1821], ["N", 0.5, 0.5, 0.1821], ["N", 0.6667, 0.8333, 0.1821], ["N", 0.5, 0.0, 0.1821], ["N", 0.6667, 0.3333, 0.1821], ["N", 0.8333, 0.6667, 0.1821], ["N", 0.8333, 0.1667, 0.1821], ["Ga", 0.0, 0.5, 0.2244], ["Ga", 0.1667, 0.8333, 0.2244], ["Ga", 0.0, 0.0, 0.2244], ["Ga", 0.1667, 0.3333, 0.2244], ["Ga", 0.3333, 0.6667, 0.2244], ["Ga", 0.3333, 0.1667, 0.2244], ["Ga", 0.5, 0.5, 0.2244], ["Ga", 0.6667, 0.8333, 0.2244], ["Ga", 0.5, 0.0, 0.2244], ["Ga", 0.6667, 0.3333, 0.2244], ["Ga", 0.8333, 0.6667, 0.2244], ["Ga", 0.8333, 0.1667, 0.2244], ["N", 0.1667, 0.6667, 0.2383], ["N", 0.3333, 1.0, 0.2383], ["N", 0.1667, 0.1667, 0.2383], ["N", 0.3333, 0.5, 0.2383], ["N", 0.5, 0.8333, 0.2383], ["N", 0.5, 0.3333, 0.2383], ["N", 0.6667, 0.6667, 0.2383], ["N", 0.8333, 1.0, 0.2383], ["N", 0.6667, 0.1667, 0.2383], ["N", 0.8333, 0.5, 0.2383], ["N", 0.0, 0.8333, 0.2383], ["N", 1.0, 0.3333, 0.2383], ["H", 0.3333, 1.0, 0.2603], ["H", 0.1667, 0.1667, 0.2603], ["H", 0.3333, 0.5, 0.2603], ["H", 0.5, 0.8333, 0.2603], ["H", 0.6667, 0.6667, 0.2603], ["H", 0.6667, 0.1667, 0.2603], ["H", 0.8333, 0.5, 0.2603], ["H", 0.0, 0.8333, 0.2603], ["H", 1.0, 0.3333, 0.2603], ["O", 0.6774, 0.984, 0.9164], ["O", 0.0155, 0.4881, 0.6449], ["O", 0.3484, 0.8344, 0.9083], ["O", 0.4183, 0.5743, 0.8093], ["O", 0.5086, 0.5211, 0.7516], ["Ga", 0.6689, 0.4124, 0.8161], ["O", 0.5374, 0.3048, 0.7895], ["O", 0.1205, 0.9225, 0.9204], ["O", 0.9385, 0.9498, 0.6468], ["Ti", 0.0255, 0.0003, 0.8872], ["Ti", 0.8128, 0.9707, 0.9408], ["Ga", 0.7355, 0.7928, 0.7166], ["O", 0.2243, 0.9174, 0.7434], ["O", 0.1261, 0.1679, 0.9048], ["Ga", 0.4652, 0.6588, 0.6669], ["O", 0.4888, 0.5215, 0.6468], ["Ti", 0.6609, 0.5044, 0.9399], ["Ga", 0.7317, 0.5323, 0.6772], ["Ga", 0.1543, 0.6637, 0.6594], ["O", 0.2012, 0.3265, 0.6481], ["O", 0.532, 0.5767, 0.8629], ["Ti", 0.3603, 0.544, 0.9377], ["O", 0.8428, 0.6645, 0.9584], ["O", 0.2893, 0.1199, 0.9588], ["O", 0.1011, 0.0894, 0.7487], ["O", 0.3952, 0.1065, 0.9032], ["O", 0.0121, 0.9207, 0.8005], ["Ga", 0.1541, 0.3463, 0.6862], ["O", 0.2891, 0.0179, 0.8002], ["Ti", 0.8551, 0.3266, 0.6657], ["O", 0.9979, 0.6639, 0.7715], ["O", 0.7777, 0.9761, 0.7025], ["O", 0.8331, 0.1515, 0.6454], ["O", 0.8222, 0.7141, 0.6957], ["O", 0.8122, 0.6632, 0.8491], ["Ga", 0.4106, 0.5974, 0.7303], ["O", 0.063, 0.6579, 0.9105], ["Ti", 0.8421, 0.379, 0.7266], ["O", 0.8331, 0.6468, 0.6458], ["O", 0.5175, 0.5208, 0.9596], ["Ti", 0.6718, 0.5534, 0.8731], ["O", 0.3145, 0.7156, 0.7331], ["Ga", 0.9523, 0.7501, 0.924], ["O", 0.2518, 0.2504, 0.6983], ["Ti", 0.1512, 0.6348, 0.9439], ["Ga", 0.2128, 0.6725, 0.8879], ["Ga", 0.5364, 0.3751, 0.7507], ["O", 0.2779, 0.773, 0.7834], ["O", 0.5344, 0.7566, 0.7611], ["O", 0.7027, 0.3218, 0.6438], ["O", 0.4066, 0.1922, 0.7431], ["O", 0.7105, 0.5765, 0.7951], ["Ti", 0.2124, 0.0823, 0.7189], ["O", 0.3897, 0.2048, 0.6457], ["O", 0.3694, 0.0492, 0.6942], ["O", 0.8788, 0.8914, 0.9136], ["Ti", 0.7595, 0.1684, 0.7934], ["Ti", 0.0383, 0.088, 0.7843], ["O", 0.8034, 0.1366, 0.9594], ["O", 0.1977, 0.8104, 0.961], ["O", 0.5549, 0.706, 0.7028], ["O", 0.5554, 0.8405, 0.8618], ["Ga", 0.4547, 0.8649, 0.7638], ["O", 0.492, 0.6727, 0.9159], ["O", 0.8946, 0.9673, 0.855], ["O", 0.0659, 0.7294, 0.8232], ["Ga", 0.438, 0.1222, 0.7775], ["Ti", 0.3068, 0.9841, 0.9308], ["Ga", 0.5185, 0.84, 0.9014], ["Ga", 0.9828, 0.5538, 0.8064], ["O", 0.2246, 0.3489, 0.9592], ["O", 0.2645, 0.6256, 0.8555], ["O", 0.7016, 0.8356, 0.963], ["O", 0.1105, 0.499, 0.7979], ["O", 0.5037, 0.9547, 0.7269], ["O", 0.0051, 0.4767, 0.7409], ["Ti", 0.6062, 0.6788, 0.7864], ["Ga", 0.7265, 0.94, 0.8426], ["O", 0.2549, 0.4824, 0.7566], ["O", 0.8182, 0.3808, 0.8062], ["O", 0.9758, 0.3103, 0.6922], ["O", 0.0871, 0.9546, 0.6959], ["O", 0.5569, 0.0451, 0.7824], ["O", 0.4925, 0.0333, 0.9566], ["Ga", 0.1685, 0.6029, 0.7583], ["O", 0.77, 0.2075, 0.7462], ["O", 0.6901, 0.1978, 0.6914], ["O", 0.1711, 0.2572, 0.8001], ["O", 0.668, 0.3696, 0.96], ["Ga", 0.438, 0.6556, 0.8473], ["O", 0.9946, 0.0509, 0.9618], ["Ti", 0.5145, 0.1631, 0.6692], ["O", 0.3234, 0.6478, 0.9634], ["Ga", 0.1652, 0.1726, 0.943], ["O", 0.7846, 0.6156, 0.9074], ["O", 0.3257, 0.6819, 0.6461], ["O", 0.6759, 0.8111, 0.8124], ["Ga", 0.9619, 0.8293, 0.8373], ["O", 0.0128, 0.5055, 0.9631], ["O", 0.1171, 0.8009, 0.6441], ["Ga", 0.5575, 0.2613, 0.8909], ["Ti", 0.2413, 0.443, 0.7944], ["O", 0.8832, 0.1106, 0.7839], ["O", 0.8521, 0.4664, 0.6899], ["O", 0.7327, 0.0997, 0.8281], ["Ga", 0.3861, 0.3471, 0.6677], ["O", 0.0985, 0.9231, 0.8645], ["O", 0.6964, 0.2429, 0.9055], ["O", 0.5577, 0.3796, 0.6857], ["O", 0.636, 0.8271, 0.6469], ["Ga", 0.7974, 0.9817, 0.6619], ["Ga", 0.6862, 0.0698, 0.7181], ["Ga", 0.9768, 0.8199, 0.6679], ["O", 0.7728, 0.7618, 0.7539], ["Ga", 0.824, 0.6303, 0.7614], ["O", 0.6231, 0.3737, 0.8549], ["Ga", 0.6623, 0.1316, 0.9358], ["Ti", 0.3024, 0.872, 0.7143], ["O", 0.5528, 0.4121, 0.9073], ["Ti", 0.1603, 0.8488, 0.7903], ["O", 0.5044, 0.0331, 0.6456], ["O", 0.7331, 0.4556, 0.7423], ["O", 0.3148, 0.5168, 0.6937], ["O", 0.1612, 0.7328, 0.6945], ["O", 0.2133, 0.5397, 0.9164]]}, "definitions": "The barrier for holes is the channel's valence edge less the insulator's, and that for electrons is the insulator's conduction edge less the channel's. By our own rule, the glass's valence edge passes over one filled level for every 20 anions, which in oxides usually puts it 0.2 to 0.7 eV under the highest, and with nitrogen can put it further. Its conduction edge passes over up to as many empty levels that are spread over fewer than ten atoms.", "run_times": ["r²SCAN and HSE06 on the channel's crystal (4 atoms): 11 s on 16 vCPUs (Intel Xeon).", "melt, quench and vibrations of the glass with PET-MAD, 6 runs (116 atoms): 2,229 to 3,043 s each on 4 vCPUs (AMD EPYC).", "r²SCAN relaxation of the glass in the DFT code, 6 runs (116 atoms): 221 to 448 s each on 16 vCPUs (AMD EPYC).", "levels of the glass in the DFT code, once with HSE06 and twice with dielectric-dependent PBE0, 6 runs (116 atoms): 527 to 951 s each on 16 vCPUs (AMD EPYC, Intel Xeon).", "melt and quench of the insulator on the channel with PET-MAD, 10 runs (293 atoms): 1,078 to 2,551 s each on 16 vCPUs (AMD EPYC, Intel Xeon).", "r²SCAN relaxation of the stack in the DFT code, 10 runs (383 atoms): 368 to 882 s each on 16 vCPUs (AMD EPYC, Intel Xeon)."]}